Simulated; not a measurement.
{"material": "R-3m Sb(0001) on Pm-3m TmTl(110)", "family": "joints between two conductors", "design": {"substrate": "TmTl", "film": "Sb", "fit": 1}, "method": "One abrupt interface between two stoichiometric slabs in vacuum, at 0 K, with the film strained to the substrate. Indices are on the axes of each space group's standard setting. Each crystal was relaxed beforehand in r²SCAN+rVV10 in VASP. The learned potential PET-MAD ranked its faces and endings, and with D3 chose the arrangement, and but for magnetic metals and some other magnets set the film's thinning and inner displacements and each slab's far face, which DFT holds as they are. r²SCAN+rVV10 in our DFT code (PAW, 480 eV, dipole correction) relaxed up to 6 Å on each side of the interface, and the same atoms of each slab alone, for up to three pairs of endings. The values are those of the pair with the highest work of separation less the cost of its two cuts, which is the potential's less what the bare slabs gain in DFT.", "check_against_measurements": {"summary": "The works were compared with published values for 30 pairs. The 6 pairs of solid elements, whose values rest on estimated surface energies, were 0.27 J/m² off (root mean square), but the 24 of a metal on a carbide, nitride or boride, mostly measured as liquid drops and then raised by 28% (the median by which the solid metals' calculated surface energies exceed their liquids' measured surface tensions), were 1.3 J/m² too high on average, and their differences hardly beat predicting none (1.15 against 1.26 J/m²). The work functions of 41 faces, nearly all of elements, were 0.31 eV off, and 0.11 eV too low on average. Works between other compounds, and the distance, are unchecked. About a fifth of the library was added after this comparison: most of its magnets, ordered alloys and semimetals, every crystal of over 24 atoms, and those with Pr, Nd or a noble gas.", "properties": {"work of separation": {"bar": "missed, with an error in a change of 1.18 J/m², against a bar of 0.45 and 1.44 for predicting no change", "least_change_taken_as_resolved": "1.45 J/m²"}, "contact potential": {"bar": "missed, with an error in a change of 0.41 eV, against a bar of 0.30 and 0.82 for predicting no change", "least_change_taken_as_resolved": "0.45 eV"}}}, "known_limit": "Where our DFT code holds a lanthanide's 4f shell in the core, it uses pslibrary's PAW files with an added f projector. That projector was set by agreement with VASP, so a repeat in VASP isn't wholly independent.", "warnings": ["The 4f electrons of Tm are held in the core, as for a trivalent atom, by pslibrary's PAW files with an added f projector that was set by agreement with VASP.", "Nothing tests how far the two crystals would react in time, or whether this interface could be grown. Other faces, endings or oxygen contents can give very different values."], "caution": "Some of these results are doubtful; see the notes after them.", "substrate": {"formula": "TmTl", "space_group": "Pm-3m", "lattice_lengths_A": [3.707, 3.707, 3.707], "face": "(110)", "cells_in_the_ending": 1, "outer_planes_before_relaxing": "TmTl, TmTl at 2.6 Å", "on_the_relaxed_bare_face": "each element's outermost atom lies at a depth of 0.0 Å for Tl and 0.2 Å for Tm", "bare_work_function_eV": 3.88}, "film": {"formula": "Sb", "space_group": "R-3m", "lattice_lengths_A": [4.33, 4.33, 11.337], "face": "(0001)", "cells_in_the_ending": 1, "outer_planes_before_relaxing": "Sb, Sb at 1.5 Å", "note": "The lattice lengths are the unstrained crystal's, and the bare levels the strained film's.", "bare_work_function_eV": 4.1}, "fit": "5 cells of Sb(0001) on 4 of TmTl(110), with [10-10] along [001], in 77.7 Å² and 80 atoms; the film is strained by −1.1% and −3.1% in the plane and +2.8% along its normal", "values": {"work_of_separation_J_per_m2": 0.95, "shortest_distance_across_A": 3.01, "contact_potential_eV": 0.22}, "standard_errors": {}, "definitions": {"work_of_separation_J_per_m2": "The energy to part the interface into two relaxed slabs, with the film still strained.", "shortest_distance_across_A": "The shortest distance between an atom of the substrate and one of the film.", "contact_potential_eV": "The film's work function less the substrate's, on the bare faces that join."}, "search": ["the learned potential PET-MAD, with D3's dispersion, relaxed 32 placings, and has a work of separation of 1.21 J/m² for this one", "TmTl ends, before relaxing and in one cell of its face, in TmTl, TmTl at 2.6 Å", "Sb ends, before relaxing and in one cell of its face, in Sb, Sb at 1.5 Å", "the potential has no spin, and was given Y in place of Tm"], "other_endings": [], "bonding": "shortest distance across 3.01 Å (Sb–Tm, the film's atom first); contacts within 1.17 times their covalent radii and 0.7 Å of both atoms' shortest: Sb–Tm 12.9 per nm² at 3.01–3.70 Å, Sb–Tl 3.9 per nm² at 3.04–3.16 Å", "structure": {"cell_A": [[-7.415, 0.0, 0.0], [-3.707, -10.486, 0.0], [0.0, 0.0, 40.32]], "symbols": "Tm Tl Tm Tl Tm Tl Tm Tl Tm Tl Tm Tl Tm Tl Tm Tl Tm Tl Tm Tl Tm Tl Tm Tl Tm Tl Tm Tl Tm Tl Tm Tl Tm Tl Tm Tl Tm Tl Tm Tl Sb Sb Sb Sb Sb Sb Sb Sb Sb Sb Sb Sb Sb Sb Sb Sb Sb Sb Sb Sb Sb Sb Sb Sb Sb Sb Sb Sb Sb Sb Sb Sb Sb Sb Sb Sb Sb Sb Sb Sb", "substrate_atoms": 40, "positions_from_the_learned_potential_A": [[-7.42, -5.23, 6.91], [-5.57, -2.61, 6.81], [-7.42, -2.62, 9.63], [-5.56, -5.23, 9.62], [-7.41, -5.24, 12.31], [-5.56, -2.62, 12.31], [-7.42, -2.59, 15.03], [-5.63, -5.18, 15.14], [-7.4, -4.58, 18.35], [-5.42, -2.33, 17.6], [-3.72, -5.23, 6.91], [-1.86, -2.61, 6.81], [-3.71, -2.62, 9.63], [-1.86, -5.23, 9.62], [-3.71, -5.24, 12.31], [-1.85, -2.62, 12.31], [-3.75, -2.61, 14.86], [-9.21, -5.24, 15.14], [-3.7, -5.26, 17.86], [-2.14, -2.5, 17.45], [-7.42, -10.48, 6.91], [-5.57, -7.86, 6.81], [-7.42, -7.86, 9.63], [-5.56, -10.48, 9.62], [-3.71, 0.0, 12.31], [-5.56, -7.86, 12.31], [-7.43, -7.85, 14.91], [-5.48, -10.45, 15.03], [-7.31, -10.23, 17.64], [-5.95, -7.36, 17.62], [-3.72, -10.48, 6.91], [-9.28, -7.86, 6.81], [-3.71, -7.86, 9.63], [-9.27, -10.48, 9.62], [0.0, 0.0, 12.31], [-9.27, -7.86, 12.31], [-3.76, -7.82, 15.09], [-9.34, -10.45, 15.08], [-3.7, -10.4, 18.21], [-9.24, -7.78, 17.62], [-7.27, -0.03, 33.51], [-1.11, -2.13, 31.97], [-2.37, -0.03, 29.58], [-3.62, -2.13, 28.05], [-1.14, -2.13, 25.72], [-2.41, -0.02, 24.15], [-7.32, -0.04, 22.01], [-1.21, -2.07, 20.26], [-3.56, -2.13, 33.51], [-4.81, -4.22, 31.97], [-6.08, -2.13, 29.58], [-7.33, -4.22, 28.05], [-4.85, -4.23, 25.72], [-6.1, -2.13, 24.15], [-3.64, -2.11, 21.95], [-4.93, -4.21, 20.43], [-3.56, -6.32, 33.51], [-4.81, -8.42, 31.97], [-6.08, -6.32, 29.58], [-7.33, -8.42, 28.05], [-4.85, -8.42, 25.72], [-6.14, -6.31, 24.15], [-3.7, -6.36, 22.01], [-4.97, -8.47, 20.31], [-7.27, -4.23, 33.51], [-8.52, -6.32, 31.97], [-2.37, -4.23, 29.58], [-3.62, -6.32, 28.05], [-8.56, -6.32, 25.72], [-2.42, -4.23, 24.15], [-7.38, -4.24, 21.99], [-8.76, -6.35, 20.38], [-7.27, -8.42, 33.51], [-4.81, -0.03, 31.97], [-9.79, -8.42, 29.58], [-7.33, -0.03, 28.05], [-4.85, -0.03, 25.72], [-9.82, -8.43, 24.16], [-7.36, -8.44, 21.96], [-4.93, -0.04, 20.36]], "relaxed_positions_A": [[-7.42, -5.23, 6.91], [-5.57, -2.61, 6.81], [-7.42, -2.62, 9.63], [-5.56, -5.23, 9.62], [-7.41, -5.24, 12.31], [-5.56, -2.62, 12.31], [-7.49, -2.56, 15.01], [-5.69, -5.19, 15.03], [-7.36, -4.55, 18.35], [-5.43, -2.33, 17.48], [-3.72, -5.23, 6.91], [-1.86, -2.61, 6.81], [-3.71, -2.62, 9.63], [-1.86, -5.23, 9.62], [-3.71, -5.24, 12.31], [-1.85, -2.62, 12.31], [-3.8, -2.57, 14.8], [-9.29, -5.18, 15.01], [-3.73, -5.15, 17.66], [-2.12, -2.46, 17.38], [-7.42, -10.48, 6.91], [-5.57, -7.86, 6.81], [-7.42, -7.86, 9.63], [-5.56, -10.48, 9.62], [-3.71, 0.0, 12.31], [-5.56, -7.86, 12.31], [-7.52, -7.79, 14.92], [-5.55, -10.43, 14.98], [-7.34, -10.18, 17.56], [-5.95, -7.33, 17.6], [-3.72, -10.48, 6.91], [-9.28, -7.86, 6.81], [-3.71, -7.86, 9.63], [-9.27, -10.48, 9.62], [0.0, 0.0, 12.31], [-9.27, -7.86, 12.31], [-3.86, -7.83, 15.05], [-9.37, -10.4, 15.02], [-3.67, -10.51, 18.25], [-9.44, -7.84, 17.58], [-7.17, -0.1, 33.57], [-1.01, -2.2, 32.02], [-2.28, -0.1, 29.64], [-3.53, -2.2, 28.1], [-1.05, -2.2, 25.78], [-2.3, -0.09, 24.19], [-7.28, -0.12, 21.95], [-1.15, -2.18, 20.25], [-3.46, -2.2, 33.57], [-4.72, -4.3, 32.02], [-5.98, -2.2, 29.64], [-7.23, -4.29, 28.1], [-4.75, -4.3, 25.78], [-6.0, -2.2, 24.19], [-3.59, -2.18, 21.92], [-4.81, -4.34, 20.38], [-3.46, -6.39, 33.57], [-4.72, -8.49, 32.02], [-5.98, -6.4, 29.64], [-7.23, -8.49, 28.1], [-4.75, -8.49, 25.78], [-6.01, -6.39, 24.2], [-3.64, -6.48, 21.97], [-4.93, -8.56, 20.28], [-7.17, -4.3, 33.57], [-8.42, -6.39, 32.02], [-2.28, -4.3, 29.64], [-3.53, -6.39, 28.1], [-8.46, -6.4, 25.78], [-2.31, -4.31, 24.21], [-7.31, -4.31, 21.93], [-8.69, -6.42, 20.3], [-7.17, -8.49, 33.57], [-4.72, -0.1, 32.02], [-9.69, -8.49, 29.64], [-7.23, -0.1, 28.1], [-4.75, -0.1, 25.78], [-9.72, -8.49, 24.21], [-7.32, -8.48, 21.96], [-4.81, -0.08, 20.32]], "largest_force_eV_per_A": 0.079}, "notes_on_the_results": {"warnings": ["Sb has few states at its Fermi level, which its faces, strain or doping can therefore move, and it's calculated without spin–orbit coupling."]}, "run_times": ["structure search with the learned potential PET-MAD and D3 (80 atoms): 94 s on 16 vCPUs (AMD EPYC).", "r²SCAN+rVV10 relaxation of a slab in our DFT code, 3 runs (40 to 80 atoms): 26 to 138 s each on 16 vCPUs (AMD EPYC, Intel Xeon).", "r²SCAN+rVV10 single point of a slab in our DFT code (80 atoms): 243 s on 60 vCPUs (Intel Xeon).", "r²SCAN+rVV10 single point of a slab in our DFT code, 2 runs (40 atoms): 76 to 161 s each on 16 vCPUs (AMD EPYC, Intel Xeon)."]}